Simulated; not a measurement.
{"formula": "Ca2Ni4InSn3", "space_group": "P-4m2", "property": "relaxed structure and formation energy", "method": {"name": "r²SCAN", "program": "dft", "known_error": "On alloys and other crystals with few anions or none in our tests, it missed measured formation enthalpies by 0.05 eV per atom and volumes by 1.5% on average. Its competing phases and elements may have used any of our builds. Put on one zero, their energies agreed within 0.13 meV per atom in nine of ten, but about one magnetic run in fifty ended in another state."}, "notes": ["A learned potential took the relaxation's first steps, and DFT finished it. No distortion of lower symmetry was looked for, except any that an order of spins or orbitals brings, so the crystal may be unstable against one.", "The values with spin–orbit coupling rest on a further run, with no atom moved. All the others leave it out.", "The hull is built from a list of measured and predicted phases of these elements, in the same method. Most of those were relaxed by a learned potential and then loosely by DFT, which in a few left the potential's cell as it was.", "In our tests the cohesive energies of 22 transition metals missed by 0.4 eV per atom on average, and a compound carries its elements' errors in proportion.", "The states at the Fermi level are averaged over about 0.1 eV.", "A label such as Ni1 counts that element's sites, in the structure's order.", "Our list of phases has no other structure of this formula, so none was compared.", "r²SCAN puts grey tin, the reference for Sn, about 0.1 eV per atom too far below white tin, the metal (against the real difference in Mehl et al., arXiv:2010.07168). So a metal's formation energy can be about 0.1 eV too high for each Sn atom, as our fit to measured intermetallics also finds, with a wide scatter. That changes its energy above the hull only where elemental Sn is a competing phase."], "structure": {"cell": {"a": 4.409, "c": 10.14}, "sites": [["Ca", "2g", 0, 0.5, 0.239], ["Ni", "1a", 0, 0, 0], ["Ni", "1b", 0.5, 0.5, 0], ["Ni", "2g", 0, 0.5, 0.6318], ["In", "1c", 0.5, 0.5, 0.5], ["Sn", "1d", 0, 0, 0.5], ["Sn", "2g", 0, 0.5, 0.8777]], "relaxed_in": "r²SCAN", "before_relaxation": {"source": "a calculated one from the Alexandria database", "space_group": "P-4m2", "cell": {"a": 4.489, "c": 10.074}, "sites": [["Ca", "2g", 0, 0.5, 0.2375], ["Ni", "1a", 0, 0, 0], ["Ni", "1b", 0.5, 0.5, 0], ["Ni", "2g", 0, 0.5, 0.6305], ["In", "1c", 0.5, 0.5, 0.5], ["Sn", "1d", 0, 0, 0.5], ["Sn", "2g", 0, 0.5, 0.8793]]}}, "values": {"formation_energy_eV_per_atom": -0.377, "energy_above_hull_meV_per_atom": 32, "cohesive_energy_eV_per_atom": 3.87, "band_gap_eV": 0.0, "states_at_fermi_level_per_eV_per_atom": 0.59, "unenhanced_sommerfeld_coefficient_mJ_per_K2_per_mol_of_atoms": 1.38, "density_g_per_cm3": 6.62, "volume_Å3_per_atom": 19.71, "magnetic_order": "none", "formation_energy_with_spin_orbit_eV_per_atom": -0.378, "band_gap_with_spin_orbit_eV": 0.0, "states_at_fermi_level_with_spin_orbit_per_eV_per_atom": 0.59, "dimensions_of_bonding": 3, "is_polar": false, "nearest_neighbours_Å": {"Ni–Sn": 2.49, "Ni–In": 2.58, "Ca–Ni": 3.28}, "neighbours": {"Ca": "8 Ni (4 at 3.28 and 4 at 3.38 Å), 6 Sn (4 at 3.33 and 2 at 3.44 Å) and 2 In at 3.44 Å [1 more Sn at 3.66 Å]", "Ni1 and Ni2": "4 Sn at 2.53 Å, 4 Ni at 3.12 Å and 4 Ca at 3.28 Å", "Ni3": "3 Sn (1 at 2.49 and 2 at 2.58 Å), 2 In at 2.58 Å and 4 Ca at 3.38 Å", "In": "4 Ni at 2.58 Å, 4 Sn at 3.12 Å and 4 Ca at 3.44 Å [distorted cuboctahedron]", "Sn1": "4 Ni at 2.58 Å, 4 In at 3.12 Å and 4 Ca at 3.44 Å [distorted cuboctahedron]", "Sn2": "5 Ni (1 at 2.49 and 4 at 2.53 Å) and 4 Ca at 3.33 Å [1 more Ca at 3.66 Å]"}, "shortest_distances_of_other_pairs_Å": {"Sn–Sn": 3.98}, "lowest_mixture_of_other_formulas": [{"formula": "CaNi4Sn2", "space_group": "I4/mcm", "share_of_atoms": 0.467, "formation_energy_eV_per_atom": -0.316, "structure_is_from": "the Materials Project"}, {"formula": "CaSn", "space_group": "Cmcm", "share_of_atoms": 0.267, "formation_energy_eV_per_atom": -0.75, "structure_is_from": "the Materials Project"}, {"formula": "Ni12In7Sn5", "space_group": "Pmm2", "share_of_atoms": 0.16, "formation_energy_eV_per_atom": -0.24, "structure_is_from": "our own calculations"}, {"formula": "NiIn", "space_group": "P6/mmm", "share_of_atoms": 0.107, "formation_energy_eV_per_atom": -0.222, "structure_is_from": "the Materials Project"}], "energy_above_that_mixture_meV_per_atom": 32}, "notes_on_the_results": {"notes": ["The formation energy is relative to fcc Ca, ferromagnetic fcc Ni, tetragonal In and grey Sn.", "No lower state came from starting with parallel or opposed spins."]}, "run_times": {"relaxation_and_ground_state": ["The learned potential PET-OMat, first guess at the structure, which DFT may not use (10 atoms): 8 s on 4 vCPUs (AMD EPYC).", "r²SCAN single point, 12 runs (10 atoms): from 18 s (192 k-points, light settings) to 48 s (192 k-points, spin-polarised, light settings) on 4 vCPUs (AMD EPYC), summing to 5.9 min.", "r²SCAN single point, 2 runs (20 atoms, spin-polarised, light settings): 17 s (98 k-points) and 28 s (128 k-points) on 16 vCPUs (AMD EPYC).", "r²SCAN relaxation, 2 runs (10 atoms, 5 steps): 13 s (196 k-points) and 20 s (432 k-points) on 16 vCPUs (AMD EPYC).", "r²SCAN single point with band energies (10 atoms, 256 k-points, bands at 115 k-points): 20 s on 16 vCPUs (AMD EPYC).", "r²SCAN single point with density of states (10 atoms, 147 k-points, 1,176-point k-mesh for the density of states): 17 s on 16 vCPUs (AMD EPYC).", "r²SCAN+SOC single point with density of states (10 atoms, 147 k-points, 1,176-point k-mesh for the density of states): 45 s on 16 vCPUs (AMD EPYC).", "Together these used 67 vCPU-minutes."]}}